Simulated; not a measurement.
{"formula": "K2VAs2", "space_group": "Ibam", "property": "band gap", "method": {"name": "HSE06, without phonons or spin–orbit coupling", "program": "dft", "known_error": "In our tests on 44 magnetic insulators of 3d metals, HSE06 missed the measured gap, mostly an edge of absorption, by 0.7 eV on average, and was usually too wide."}, "notes": ["Whether the gap is direct is judged in the zone of the magnetic cell, which is twice as large as the crystal's primitive cell and folds its bands.", "HSE06 can open a false gap in a magnetic chalcogenide, pnictide or intermetallic compound of V, Cr, Fe, Co or Ni that is really a metal, or make a real gap far too wide: in one of our tests three times the measured one.", "The remaining notes are on the crystal's structure and ground state.", "r²SCAN+rVV10 can choose the wrong magnetic order, or give one to a crystal that really has none."], "caution": "The crystal's structure or ground state is in some doubt; see the notes after the results.", "values": {"band_gap_eV": 0.87, "gap_type": "direct", "least_direct_gap_eV": 0.87}, "structure": {"cell": {"a": 7.125, "b": 13.334, "c": 6.178}, "sites": [["K", "8j", 0.1563, 0.3484, 0], ["V", "4a", 0, 0, 0.25], ["As", "8j", 0.1835, 0.0981, 0]], "relaxed_in": "r²SCAN+rVV10", "starting_structure": "a guess, made by putting other elements into another crystal's structure, and relaxing or resizing it with learned potentials"}, "ground_state": {"method": "r²SCAN+rVV10", "program": "dft", "energy_above_hull_meV_per_atom": 0, "band_gap_eV": 0.24, "magnetic_order": "antiferromagnetic"}, "notes_on_the_results": {"notes": ["The remaining notes are on the crystal's structure and ground state.", "Calculated moments can open a gap as narrow as this crystal's in one that is really a metal, as r²SCAN's do in TaSe₂, though a real gap may also be wider."]}, "run_times": {"this_property": ["HSE06 single point with band energies, 2 runs (20 atoms, 25 k-points, spin-polarised): 69 s (bands at 5 k-points) and 85 s (bands at 6 k-points) on 32 vCPUs (Intel Xeon).", "HSE06 single point (20 atoms, 25 k-points, spin-polarised): 46 s on 32 vCPUs (Intel Xeon).", "Together these used 1.8 vCPU-hours."]}}